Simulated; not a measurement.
{"material": "amorphous In₆₇Sn₂₈Zn₅ oxide", "family": "amorphous oxide semiconductors", "design": {"base": "In", "second": "Zn", "second_percent": 5, "third": "Sn", "third_percent": 28, "fourth": null, "fourth_percent": 0}, "nominal_atomic_percent": {"In": 25.62, "O": 61.76, "Sn": 10.71, "Zn": 1.91}, "method": "One cell of this glass, which learned potentials quenched from the melt and DFT then relaxed. One cell's values scatter about the glass's. Springs kept the hot anions from pairing. So fast a quench leaves more disorder than a real glass has, and the composition may really crystallise or unmix. VASP then calculated the cells in r²SCAN+rVV10 at one k-point, without spin. A cell counts as relaxed if no force is over 0.15 eV/Å. A learned potential proposes how the ions follow a strain or a field, and directions in which it slides are pinned. That can leave one cell's modulus a fifth too high. The moduli are Voigt's averages, an upper bound. Neighbours are counted within 1.32 times the cation's usual distance to its three nearest anions, and their means are over the cations. The mean bond length averages each kind of bond's median. The formation energy is from the elements' crystals and molecules, whose runs had their own cutoff and k-meshes, with no correction. The electrons' responses are plain r²SCAN's. ε∞ is from our DFT code, by perturbation theory on a 3×3×3 mesh, with the cells as VASP had relaxed them. The ions' part of κ is VASP's, with Born charges from a finite field at one k-point. The spectrum is VASP's, of independent electrons on a 3×3×3 mesh, with the empty bands raised by HSE06's shift. Tauc's line is fitted where α is 30,000 to 200,000 per cm, and no gap is given where it ends well below the cells' lowest transitions. The index is at 633 nm, from our DFT code's ε∞, with that spectrum's dispersion.", "check_against_measurements": {"summary": "Against measurements on dense films and bulk glasses of oxides and oxynitrides, this method's mean error, and its root-mean-square error in a change, were: density 1% low and 5% (45 cases); Young's modulus 18% low and 21% (29 cases); index 1% high and 3% (34 cases); dielectric constant κ 3% low and 37% (76 cases); Tauc gap 13% low and 23% (31 cases, and 1 with no value). Over amorphous materials of all sorts, they were 1% high and 2% for 50 bond lengths, and 1% high and 13% for 53 coordination numbers. No formation energy or thermal conductivity was compared. Those cases had ε∞ from VASP's finite field at one k-point, so the index and κ with our DFT code's ε∞ haven't been compared with measurements.", "properties": {"density": {"bar": "met", "least_change_taken_as_resolved": "12%"}, "Young's modulus": {"bar": "missed, with an error in a change of 21% (23% among films), against a bar of 11% and 64% for predicting no change", "least_change_taken_as_resolved": "26%"}, "refractive index": {"bar": "missed, with an error in a change of 4.1% among films, against a bar of 3.5% and 19% for predicting no change", "least_change_taken_as_resolved": "7%"}, "dielectric constant κ": {"bar": "missed, with an error in a change of 37% (45% among films), against a bar of 15% and 90% for predicting no change", "least_change_taken_as_resolved": "57%"}, "mean bond length": {"bar": "missed, with an error in a change of 2.7% among films, against a bar of 2% and 22% for predicting no change", "least_change_taken_as_resolved": "4%"}, "mean coordination number": {"bar": "missed, with an error in a change of 13% (15% among films), against a bar of 10% and 69% for predicting no change", "least_change_taken_as_resolved": "17%"}}}, "atoms_in_the_cell": {"In": 26, "O": 63, "Sn": 11, "Zn": 2}, "density_g_per_cm3": 6.702, "youngs_modulus_gpa": 106.011, "mean_coordination": 5.769, "mean_bond_length_angstrom": 2.132, "formation_energy_ev_per_atom": -1.754, "static_dielectric_constant": 17.564, "refractive_index": 2.19, "bulk_modulus_gpa": 101.518, "shear_modulus_gpa": 39.975, "electronic_dielectric_constant": 4.454, "hse06_gap_between_levels_at_gamma_ev": 2.035, "failures": [], "structure_from_the_learned_potential": {"cubic_cell_side_angstrom": 11.053, "positions_angstrom": {"In": [[5.139, 4.461, 10.316], [3.117, 2.027, 9.136], [7.015, 0.934, 3.231], [1.292, 7.647, 8.715], [9.828, 8.385, 10.796], [4.184, 1.891, 4.466], [1.696, 4.139, 4.014], [1.367, 0.836, 3.851], [5.701, 2.187, 7.108], [3.404, 4.685, 7.089], [10.372, 0.814, 1.062], [8.335, 2.295, 9.265], [1.959, 2.962, 1.042], [9.646, 5.985, 6.797], [6.629, 3.981, 2.879], [4.33, 0.925, 1.241], [6.612, 6.286, 5.622], [4.054, 7.7, 7.495], [9.507, 10.506, 8.29], [0.207, 8.936, 2.484], [1.676, 6.186, 1.003], [2.531, 10.382, 6.701], [9.761, 10.823, 5.053], [1.523, 10.603, 10.072], [0.532, 2.011, 6.85], [6.446, 9.863, 5.795]], "O": [[1.674, 9.127, 3.97], [1.929, 8.249, 6.682], [4.273, 0.673, 7.653], [3.578, 9.95, 1.83], [3.17, 0.102, 4.706], [7.804, 2.899, 4.181], [8.744, 1.792, 1.94], [3.807, 2.835, 11.052], [7.12, 8.101, 4.796], [1.239, 4.529, 10.841], [1.733, 3.41, 8.136], [0.665, 6.821, 2.825], [10.698, 7.121, 5.301], [10.773, 6.282, 8.527], [8.494, 10.155, 6.54], [7.469, 3.083, 7.533], [7.813, 6.713, 7.464], [3.54, 7.366, 3.799], [10.019, 1.924, 5.057], [5.537, 6.385, 9.574], [6.328, 0.402, 1.206], [5.428, 2.251, 2.818], [10.787, 10.901, 3.082], [8.39, 6.731, 10.575], [0.119, 9.895, 0.631], [5.618, 5.384, 3.942], [2.779, 6.228, 8.468], [9.789, 1.452, 7.874], [5.8, 4.993, 1.242], [8.732, 4.786, 2.146], [2.866, 1.703, 2.568], [10.702, 4.497, 4.018], [5.799, 9.195, 10.453], [5.918, 7.736, 2.01], [5.906, 8.906, 7.859], [1.852, 2.461, 5.163], [1.01, 1.405, 10.965], [1.699, 0.678, 8.217], [4.552, 3.473, 8.53], [0.371, 2.487, 2.453], [3.142, 9.25, 8.756], [3.582, 6.94, 0.864], [2.108, 5.479, 5.514], [9.681, 3.817, 10.142], [3.609, 0.233, 10.376], [0.631, 0.015, 5.857], [4.922, 6.082, 6.672], [10.318, 3.986, 7.221], [6.088, 0.911, 5.417], [0.066, 9.391, 9.021], [2.718, 4.738, 2.317], [9.063, 0.57, 10.361], [9.279, 7.873, 2.749], [8.311, 9.396, 1.084], [0.628, 7.428, 10.822], [4.295, 9.189, 5.844], [4.473, 3.331, 5.84], [8.33, 9.122, 9.444], [8.228, 10.427, 3.756], [6.58, 0.544, 9.24], [7.084, 3.536, 10.504], [5.752, 10.043, 3.571], [8.472, 5.488, 5.047]], "Sn": [[8.323, 4.883, 0.17], [7.361, 10.567, 10.839], [7.011, 7.56, 9.097], [4.594, 6.216, 2.446], [7.374, 8.789, 2.888], [4.905, 10.371, 9.015], [1.667, 7.325, 4.899], [9.784, 6.226, 3.682], [3.837, 9.414, 3.783], [0.244, 4.428, 9.069], [9.639, 2.95, 3.298]], "Zn": [[4.581, 8.634, 0.783], [8.787, 2.856, 6.233]]}}, "structure_relaxed_by_dft": {"cubic_cell_side_angstrom": 11.039, "positions_angstrom": {"In": [[5.112, 4.469, 10.297], [3.09, 2.024, 9.143], [7.015, 0.932, 3.219], [1.296, 7.638, 8.719], [9.818, 8.375, 10.783], [4.197, 1.877, 4.463], [1.725, 4.14, 4.028], [1.363, 0.828, 3.852], [5.692, 2.169, 7.118], [3.395, 4.664, 7.088], [10.363, 0.821, 1.056], [8.335, 2.303, 9.229], [1.949, 2.966, 1.048], [9.636, 5.979, 6.799], [6.626, 3.979, 2.882], [4.326, 0.941, 1.239], [6.609, 6.266, 5.625], [4.063, 7.671, 7.523], [9.511, 10.486, 8.265], [0.214, 8.924, 2.481], [1.687, 6.186, 1.014], [2.526, 10.371, 6.69], [9.748, 10.802, 5.045], [1.532, 10.576, 10.067], [0.511, 2.017, 6.844], [6.433, 9.845, 5.793]], "O": [[1.672, 9.13, 3.978], [1.92, 8.246, 6.693], [4.258, 0.648, 7.632], [3.563, 9.946, 1.824], [3.172, 0.101, 4.705], [7.799, 2.901, 4.193], [8.718, 1.787, 1.939], [3.799, 2.848, 0.01], [7.107, 8.079, 4.782], [1.221, 4.531, 10.845], [1.725, 3.405, 8.135], [0.676, 6.815, 2.833], [10.688, 7.122, 5.304], [10.752, 6.287, 8.533], [8.482, 10.124, 6.528], [7.452, 3.097, 7.509], [7.799, 6.697, 7.466], [3.52, 7.355, 3.768], [10.012, 1.916, 5.035], [5.515, 6.385, 9.534], [6.32, 0.41, 1.193], [5.425, 2.254, 2.811], [10.771, 10.881, 3.079], [8.369, 6.724, 10.566], [0.133, 9.89, 0.63], [5.616, 5.385, 3.934], [2.766, 6.195, 8.471], [9.767, 1.444, 7.856], [5.817, 4.991, 1.229], [8.729, 4.779, 2.142], [2.86, 1.709, 2.573], [10.714, 4.492, 3.986], [5.805, 9.184, 10.441], [5.913, 7.73, 2.003], [5.899, 8.898, 7.849], [1.84, 2.453, 5.164], [1.025, 1.41, 10.932], [1.685, 0.668, 8.213], [4.543, 3.452, 8.522], [0.348, 2.461, 2.41], [3.135, 9.214, 8.794], [3.596, 6.923, 0.832], [2.102, 5.48, 5.529], [9.66, 3.823, 10.134], [3.621, 0.235, 10.367], [0.622, 0.006, 5.861], [4.891, 6.069, 6.634], [10.302, 3.983, 7.215], [6.091, 0.908, 5.416], [0.067, 9.371, 9.013], [2.732, 4.741, 2.32], [9.055, 0.585, 10.351], [9.271, 7.856, 2.74], [8.306, 9.387, 1.078], [0.63, 7.424, 10.829], [4.286, 9.156, 5.839], [4.462, 3.317, 5.839], [8.324, 9.121, 9.427], [8.221, 10.408, 3.746], [6.566, 0.552, 9.212], [7.057, 3.534, 10.454], [5.745, 10.034, 3.559], [8.474, 5.465, 5.047]], "Sn": [[8.284, 4.871, 0.171], [7.361, 10.566, 10.819], [7.006, 7.559, 9.095], [4.596, 6.209, 2.432], [7.371, 8.775, 2.879], [4.899, 10.354, 9.007], [1.673, 7.325, 4.906], [9.785, 6.22, 3.686], [3.831, 9.401, 3.775], [0.241, 4.431, 9.064], [9.629, 2.952, 3.285]], "Zn": [[4.571, 8.632, 0.776], [8.744, 2.888, 6.173]]}}, "run_times": ["r²SCAN response to a field in our DFT code, 4 runs (102 atoms): 29 to 43 s each on one H100."]}